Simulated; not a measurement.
{"formula": "PbMg3Br8", "space_group": "R-3m", "property": "spin–orbit splittings at the band edges", "method": {"name": "r²SCAN with spin–orbit coupling", "program": "dft", "known_error": "In our tests on 11 semiconductors with no atom heavier than tellurium, r²SCAN's split-off energies were typically 5% under the measured ones (in Carrier and Wei, arXiv:cond-mat/0403409), while its gaps are usually too narrow, and its spin splittings have had only one test against measurement (Sakano et al., arXiv:1205.3005)."}, "notes": ["The bands, and so the gap, were made self-consistent with spin–orbit coupling, with no atom moved.", "The crystal has an inversion, which with time reversal keeps every level twofold, so no band's spins are split.", "Coordinates of k are in the reciprocal axes of the conventional cell.", "The remaining notes are on the crystal's structure and ground state.", "Without spin–orbit coupling, the gap in r²SCAN+rVV10 of a halide of Tl or Pb is typically about 10% too narrow.", "With spin–orbit coupling a gap in r²SCAN+rVV10 is usually too narrow, so it needn't be nearer the real one than the gap without."], "structure": {"cell": {"a": 8.012, "c": 18.82}, "sites": [["Pb", "3a", 0, 0, 0], ["Mg", "9e", 0.5, 0, 0], ["Br", "6c", 0, 0, 0.2541], ["Br", "18h", 0.1513, 0.8487, 0.5851]], "relaxed_in": "r²SCAN+rVV10", "starting_structure": "a calculated one from the Alexandria database"}, "values": {"r²SCAN_gap_without_the_coupling_eV": 3.81, "r²SCAN_gap_with_the_coupling_eV": 3.19, "valence_top_at": "near k = (0.29, 0.42, 0.5)", "conduction_bottom_at": "Γ", "valence_spin_splitting_meV": 0, "valence_spin_splitting_coefficient_α_eV_Å": 0, "conduction_spin_splitting_meV": 0, "conduction_spin_splitting_coefficient_α_eV_Å": 0}, "ground_state": {"method": "r²SCAN+rVV10", "program": "dft", "energy_above_hull_meV_per_atom": 46, "magnetic_order": "none"}, "notes_on_the_results": {"notes": ["Without the coupling, neither edge is a threefold level that lies clear of the other bands, so no split-off energy is given.", "The remaining notes are on the crystal's structure and ground state.", "The crystal's relaxation began in space group C2/m with 12 atoms in the primitive cell, and ended within 0.03 Å of the higher symmetry of space group R-3m."]}, "run_times": {"this_property": ["r²SCAN single point, 2 runs (12 atoms): 9 s (3×3×3 k-mesh) and 23 s (5×5×5 k-mesh) on 4 vCPUs (Intel Xeon).", "r²SCAN single point with band energies, 2 runs (12 atoms, 3×3×3 k-mesh): 12 s (bands at 78 k-points) and 14 s (bands at 86 k-points) on 16 vCPUs (Intel Xeon).", "r²SCAN+SOC single point with band energies (12 atoms, 3×3×3 k-mesh, with a search for the band edges over many further k-points): 9 s on 16 vCPUs (Intel Xeon).", "Together these used 11 vCPU-minutes."]}}